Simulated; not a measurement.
{"material": "amorphous SiO₂/largely crystalline HfO₂ with an oxide layer of 50% Al and 50% Ce, at 10.9×10¹⁴ cations/cm²", "family": "thinner and thicker dipole layers between amorphous silica and largely crystalline hafnia", "design": {"dopant": "Al", "codopant": "Ce", "share": 50, "cations": 12}, "added_cations_1e14_per_cm2": {"Al": 5.44, "Ce": 5.44}, "method": "Learned potentials made this structure. NEP89 quenched the two films, and PET-MAD relaxed them, and then, with every mass set to 25 u, melted the middle of the stack at 5000 K, held it at 3200 K for 4.5 ps, cooled it to 1400 K in 9 ps and then to 100 K, and relaxed it. r²SCAN at 500 eV (PAW, Γ point, dipole correction) then relaxed it for up to 12 steps, towards 0.12 eV/Å. Atoms tagged 0 stayed where the potentials put them, and those tagged 2 moved as one body. The undoped stacks' and crystalline oxides' values were calculated beforehand in the DFT code, with the same PAW files. A threshold shift is the vacuum step of a blank, which is the same stack with a layer of HfO₂, less this stack's. The blank's layer has as many cations as this one. What HSE06 adds to the blank is taken from a blank with eight. No cell was tested for whether bonds still join the silica to the hafnia.", "check_against_measurements": "At this dose the method failed its check. With La, Al and Y, mean shifts from the blank were 0.37 V off, where predicting no shift gives 0.29, though the three came out in the measured order. From the stack with no layer, which wasn't the check's zero, they were 0.20 V off. The measured values were interpolated or scaled from other doses, and the other elements and quantities are unchecked at this one. Measured with Al alone, in other stacks: +40 mV for each 10¹⁴/cm² (Suarez-Segovia et al., IEEE Electron Device Letters), and +0.12 V for 0.56 nm of its oxide (Zheng et al., IEEE Transactions on Electron Devices, 2022). No measured shift was compared for Ce.", "limits": "There is no silicon channel, gate metal or fixed charge, and the layer was put at the interface by hand. The potentials have no explicit long-range electrostatics. PET-MAD's energies favour large dipoles more than r²SCAN's do, so it probably exaggerates differences between layers. The slab's free faces can set its gap. The melt's height is fixed by an assumed volume for each oxide, which the added thickness mostly repeats.", "note": "This is one small glass. Its step scatters from glass to glass by 0.6 to 1.2 V, depending on the layer, so only the mean of many is a prediction. A state's shares are as the DFT code divides it among the atoms, and another division would give other shares.", "zero_of_the_shifts": "The blank only adds HfO₂ to HfO₂, which should shift nothing, yet its vacuum step lies 0.41 ± 0.05 V from that of the stack with no layer, for an unknown cause. So the zero of these shifts is unsure by about that much, and those from the blank were mostly more negative than the measured ones.", "threshold_shift_of_all_cells_V": {"mean": -0.475, "standard_error": 0.065, "cells": 122, "mean_from_the_stack_with_no_layer": -0.058}, "r2SCAN": {"vacuum_step_hafnia_less_silica_eV": -1.464, "slab_gap_eV": 1.236, "highest_filled_state_shares": {"O": 0.9, "Si": 0.0, "Hf": 0.01, "Al": 0.01, "Ce": 0.08}, "lowest_empty_state_shares": {"O": 0.05, "Si": 0.0, "Hf": 0.0, "Al": 0.0, "Ce": 0.95}, "threshold_shift_V": 0.395, "largest_force_left_eV_per_angstrom": 0.092, "dopants": {"Al": {"effective_coordination_number": 4.19, "oxygen_bond_angstrom": 1.79, "share_of_its_oxygens_on_Si": 0.19, "share_of_its_oxygens_on_Hf": 0.57}, "Ce": {"effective_coordination_number": 5.14, "oxygen_bond_angstrom": 2.25, "share_of_its_oxygens_on_Si": 0.3, "share_of_its_oxygens_on_Hf": 0.57}}, "Si_O_Si_bridges": 43, "oxygens_on_one_Si": 10, "O_O_bonds": 0}, "HSE06_on_that_structure": {"vacuum_step_hafnia_less_silica_eV": -1.564, "slab_gap_eV": 2.491}, "structure_from_the_learned_potentials": {"cell_angstrom": [10.5, 10.5, 30.0], "elements": "O O Si O Si O Si O O O O Si O Si O O Si O O O O O O Si O O O O Si O O O Si Si Si O O Si O O Si O Si O O Si Si O O Si O Si Si O Si Si O O O O O O O O O O O Si O O Si Si O O Hf Hf O O O Hf Hf O O O O Hf Hf O Hf O Hf Hf O O O O O O O Hf Hf O O O O O O O O O Hf Hf O O O Hf Hf O O Hf O Hf O O O O Hf O Hf Hf O Hf Hf O O O O O Hf O Hf O O O O Al Ce O O Ce Al Ce O O Al Al Al O O O O O O Ce O O O O O O Ce O Ce O O Al O", "tags": "000011001110110101010000001100001000010110110011101011110100011001001010111221221112122122212111212211112111122112121222212221112221122212121221111111111111111111111111111111111", "positions_angstrom": [[2.664, 7.051, 7.408], [5.564, 3.476, 7.88], [6.219, 0.589, 6.91], [2.446, 10.055, 8.82], [5.613, 2.549, 11.347], [7.275, 10.475, 10.179], [6.163, 3.412, 6.379], [1.375, 8.033, 5.376], [5.312, 0.952, 11.616], [6.592, 6.804, 9.999], [9.149, 0.121, 12.154], [8.824, 4.387, 7.197], [5.125, 9.03, 10.56], [6.002, 3.211, 14.46], [7.292, 1.156, 8.022], [9.476, 8.069, 12.001], [5.41, 6.345, 5.886], [3.958, 6.916, 9.837], [6.736, 7.254, 5.576], [1.031, 7.924, 10.024], [0.376, 8.959, 7.627], [8.032, 5.595, 7.877], [9.531, 3.603, 8.438], [0.558, 3.048, 8.46], [3.46, 4.846, 8.458], [6.916, 9.828, 6.175], [5.926, 3.199, 12.8], [6.853, 2.598, 10.3], [0.179, 8.973, 6.029], [4.008, 6.889, 5.192], [3.392, 2.081, 8.48], [5.607, 4.732, 5.562], [8.534, 9.219, 12.673], [7.649, 8.38, 6.367], [3.836, 6.4, 8.335], [9.908, 4.815, 6.057], [5.872, 1.86, 5.913], [1.073, 1.655, 13.514], [5.21, 6.528, 7.484], [6.934, 9.256, 12.372], [10.115, 0.753, 11.035], [7.77, 8.082, 7.978], [5.239, 7.415, 10.728], [9.209, 6.767, 9.802], [9.162, 8.438, 5.73], [3.307, 0.58, 7.858], [7.853, 6.8, 8.957], [0.131, 10.206, 9.962], [6.275, 7.43, 15.146], [0.934, 4.253, 5.951], [2.146, 6.896, 14.53], [4.21, 3.451, 8.744], [7.694, 1.411, 9.576], [5.038, 7.048, 12.27], [1.046, 9.252, 9.074], [6.124, 10.087, 11.229], [0.987, 2.714, 5.33], [4.448, 3.348, 10.437], [1.383, 4.032, 7.481], [1.86, 5.415, 5.318], [4.829, 0.07, 7.606], [1.2, 3.223, 9.921], [9.207, 1.715, 10.09], [2.594, 0.757, 6.402], [7.766, 3.491, 6.398], [4.04, 6.561, 16.806], [0.278, 0.039, 5.522], [2.464, 6.873, 5.788], [1.083, 3.288, 13.55], [0.528, 1.597, 7.711], [10.325, 7.184, 10.894], [1.073, 1.298, 6.181], [7.847, 7.1, 20.603], [2.41, 7.083, 20.487], [9.122, 5.402, 20.679], [2.521, 8.697, 24.388], [1.051, 8.7, 22.994], [8.498, 5.413, 15.085], [9.022, 8.708, 22.787], [2.523, 1.695, 24.387], [9.138, 8.76, 20.543], [10.28, 10.426, 21.199], [4.919, 6.813, 21.103], [1.376, 10.448, 24.808], [3.172, 3.559, 17.045], [2.522, 5.193, 24.385], [10.439, 3.446, 23.272], [10.428, 1.388, 19.082], [7.776, 5.198, 24.372], [3.82, 6.945, 24.757], [5.185, 6.947, 23.282], [3.463, 1.74, 20.695], [3.819, 10.446, 24.762], [2.356, 3.514, 20.772], [2.322, 5.297, 18.826], [5.43, 8.538, 19.311], [9.022, 1.697, 22.79], [3.555, 9.002, 15.687], [1.054, 5.195, 22.989], [5.183, 10.447, 23.284], [3.431, 5.25, 20.68], [8.626, 9.262, 14.274], [2.468, 10.418, 20.652], [10.37, 5.564, 19.116], [3.768, 8.701, 22.802], [9.256, 7.773, 16.474], [10.264, 7.024, 21.21], [2.431, 1.806, 18.9], [4.936, 3.432, 21.127], [6.298, 8.698, 22.988], [5.186, 3.446, 23.281], [7.733, 1.866, 16.984], [9.892, 3.447, 20.962], [6.3, 1.695, 22.995], [4.836, 5.092, 19.049], [10.441, 6.947, 23.27], [3.756, 8.703, 20.584], [9.073, 6.95, 24.74], [6.629, 10.445, 24.806], [7.775, 8.698, 24.373], [9.026, 5.199, 22.787], [6.35, 6.698, 19.366], [1.375, 3.447, 24.808], [9.071, 10.45, 24.75], [3.772, 1.694, 22.801], [0.281, 8.671, 19.265], [1.422, 10.415, 18.859], [6.064, 3.09, 17.431], [7.777, 1.696, 24.377], [10.437, 10.45, 23.274], [3.82, 3.442, 24.757], [6.377, 10.38, 19.475], [9.148, 1.503, 20.646], [6.3, 5.198, 22.987], [6.63, 3.45, 24.803], [1.378, 6.944, 24.803], [4.995, 10.387, 21.136], [9.07, 3.449, 24.743], [0.534, 7.068, 15.776], [3.772, 5.193, 22.801], [6.094, 3.339, 19.392], [1.054, 1.698, 22.992], [6.631, 6.949, 24.801], [7.911, 9.045, 18.813], [0.508, 5.92, 11.604], [2.206, 10.063, 15.328], [9.772, 3.82, 15.119], [7.617, 1.901, 19.245], [7.797, 10.434, 20.894], [0.907, 3.48, 18.675], [3.645, 5.117, 17.644], [1.988, 4.34, 11.654], [8.783, 0.207, 16.47], [4.914, 2.171, 15.069], [9.797, 10.268, 15.11], [1.077, 6.97, 19.194], [3.219, 8.082, 17.145], [2.032, 0.357, 16.919], [5.758, 4.759, 14.972], [3.357, 4.978, 12.844], [6.931, 6.436, 17.486], [1.551, 7.404, 17.419], [7.475, 2.696, 15.072], [4.112, 1.682, 16.966], [6.277, 0.287, 17.38], [4.937, 1.568, 19.272], [10.27, 1.329, 14.454], [9.409, 3.017, 17.13], [0.688, 9.193, 15.185], [0.84, 1.353, 11.911], [7.504, 8.739, 16.577], [0.579, 5.075, 16.134], [4.186, 6.727, 14.236], [7.376, 4.773, 19.869], [3.081, 9.046, 18.632], [6.927, 5.887, 15.744], [2.31, 0.812, 14.103]]}, "structure_after_r2SCAN": {"cell_angstrom": [10.5, 10.5, 30.0], "elements": "O O Si O Si O Si O O O O Si O Si O O Si O O O O O O Si O O O O Si O O O Si Si Si O O Si O O Si O Si O O Si Si O O Si O Si Si O Si Si O O O O O O O O O O O Si O O Si Si O O Hf Hf O O O Hf Hf O O O O Hf Hf O Hf O Hf Hf O O O O O O O Hf Hf O O O O O O O O O Hf Hf O O O Hf Hf O O Hf O Hf O O O O Hf O Hf Hf O Hf Hf O O O O O Hf O Hf O O O O Al Ce O O Ce Al Ce O O Al Al Al O O O O O O Ce O O O O O O Ce O Ce O O Al O", "tags": "000011001110110101010000001100001000010110110011101011110100011001001010111221221112122122212111212211112111122112121222212221112221122212121221111111111111111111111111111111111", "positions_angstrom": [[2.664, 7.051, 7.408], [5.564, 3.476, 7.88], [6.219, 0.589, 6.91], [2.446, 10.055, 8.82], [5.664, 2.55, 11.262], [7.34, 10.486, 10.16], [6.163, 3.412, 6.379], [1.375, 8.033, 5.376], [5.331, 0.963, 11.524], [6.634, 6.789, 9.965], [9.151, 0.183, 12.108], [8.824, 4.387, 7.197], [5.185, 9.044, 10.461], [6.143, 3.123, 14.32], [7.292, 1.156, 8.022], [9.494, 8.115, 11.939], [5.41, 6.345, 5.886], [3.975, 6.922, 9.829], [6.736, 7.254, 5.576], [1.096, 7.912, 10.023], [0.376, 8.959, 7.627], [8.032, 5.595, 7.877], [9.531, 3.603, 8.438], [0.558, 3.048, 8.46], [3.46, 4.846, 8.458], [6.916, 9.828, 6.175], [6.044, 3.204, 12.681], [6.904, 2.614, 10.232], [0.179, 8.973, 6.029], [4.008, 6.889, 5.192], [3.392, 2.081, 8.48], [5.607, 4.732, 5.562], [8.558, 9.266, 12.596], [7.649, 8.38, 6.367], [3.836, 6.4, 8.335], [9.908, 4.815, 6.057], [5.872, 1.86, 5.913], [1.25, 1.55, 13.308], [5.21, 6.528, 7.484], [6.949, 9.297, 12.342], [10.134, 0.706, 10.95], [7.77, 8.082, 7.978], [5.296, 7.435, 10.647], [9.264, 6.769, 9.77], [9.162, 8.438, 5.73], [3.307, 0.58, 7.858], [7.897, 6.801, 8.941], [0.012, 10.111, 9.876], [6.468, 7.335, 14.892], [0.934, 4.253, 5.951], [2.227, 6.86, 14.294], [4.21, 3.451, 8.744], [7.748, 1.418, 9.542], [5.14, 7.069, 12.182], [1.058, 9.231, 9.058], [6.158, 10.1, 11.168], [0.987, 2.714, 5.33], [4.482, 3.359, 10.407], [1.383, 4.032, 7.481], [1.86, 5.415, 5.318], [4.829, 0.07, 7.606], [1.227, 3.218, 9.911], [9.262, 1.731, 10.045], [2.594, 0.757, 6.402], [7.766, 3.491, 6.398], [4.216, 6.518, 16.544], [0.278, 0.039, 5.522], [2.464, 6.873, 5.788], [1.278, 3.181, 13.301], [0.528, 1.597, 7.711], [10.358, 7.201, 10.873], [1.073, 1.298, 6.181], [8.152, 6.984, 20.463], [2.705, 7.038, 20.184], [9.399, 5.286, 20.357], [2.857, 8.629, 24.05], [1.386, 8.632, 22.656], [8.613, 5.304, 14.764], [9.357, 8.64, 22.449], [2.859, 1.627, 24.049], [9.376, 8.665, 20.249], [10.588, 10.38, 20.829], [5.242, 6.767, 20.779], [1.711, 10.38, 24.47], [3.337, 3.513, 16.796], [2.858, 5.125, 24.047], [10.774, 3.378, 22.934], [10.687, 1.419, 18.738], [8.111, 5.131, 24.034], [4.156, 6.878, 24.42], [5.521, 6.88, 22.944], [3.733, 1.722, 20.398], [4.155, 10.378, 24.425], [2.664, 3.473, 20.471], [2.579, 5.237, 18.558], [5.557, 8.494, 18.939], [9.358, 1.63, 22.452], [3.711, 8.94, 15.465], [1.39, 5.128, 22.651], [5.519, 10.379, 22.946], [3.74, 5.203, 20.368], [8.701, 9.319, 14.193], [2.746, 10.39, 20.396], [10.614, 5.456, 18.765], [4.103, 8.633, 22.464], [9.398, 7.649, 16.171], [10.628, 6.922, 20.813], [2.693, 1.74, 18.608], [5.246, 3.377, 20.808], [6.633, 8.631, 22.65], [5.522, 3.378, 22.943], [7.958, 1.78, 16.742], [10.178, 3.377, 20.669], [6.635, 1.628, 22.657], [5.108, 5.053, 18.735], [10.776, 6.88, 22.932], [3.988, 8.665, 20.273], [9.408, 6.883, 24.402], [6.965, 10.377, 24.468], [8.11, 8.631, 24.035], [9.361, 5.132, 22.449], [6.697, 6.771, 19.109], [1.711, 3.38, 24.47], [9.406, 10.382, 24.412], [4.107, 1.626, 22.463], [0.472, 8.627, 18.951], [1.616, 10.384, 18.648], [6.263, 2.997, 17.132], [8.113, 1.628, 24.04], [10.773, 10.382, 22.937], [4.155, 3.375, 24.419], [6.601, 10.292, 19.181], [9.443, 1.463, 20.306], [6.635, 5.131, 22.649], [6.966, 3.383, 24.465], [1.713, 6.877, 24.465], [5.309, 10.304, 20.816], [9.406, 3.381, 24.405], [0.687, 6.965, 15.592], [4.107, 5.126, 22.463], [6.362, 3.327, 19.07], [1.389, 1.631, 22.655], [6.967, 6.881, 24.463], [7.975, 8.679, 18.611], [0.521, 5.95, 11.629], [2.362, 9.985, 15.093], [9.908, 3.736, 14.784], [7.87, 1.864, 18.947], [8.112, 10.356, 20.501], [1.202, 3.476, 18.2], [3.903, 5.054, 17.378], [2.087, 4.438, 11.534], [9.035, 0.109, 16.409], [5.064, 2.041, 14.868], [9.984, 10.216, 15.005], [1.261, 6.909, 19.011], [3.372, 8.018, 16.913], [2.178, 0.345, 16.651], [5.882, 4.651, 14.863], [3.528, 4.917, 12.76], [7.125, 6.35, 17.205], [1.739, 7.302, 17.207], [7.634, 2.573, 14.828], [4.273, 1.555, 16.763], [6.493, 0.183, 17.114], [5.193, 1.513, 18.979], [10.48, 1.263, 14.313], [9.608, 2.94, 16.794], [0.843, 9.114, 14.983], [0.948, 1.176, 11.75], [7.614, 8.632, 16.27], [0.734, 4.949, 15.896], [4.284, 6.608, 14.073], [7.674, 4.736, 19.506], [3.237, 9.054, 18.342], [7.094, 5.793, 15.506], [2.501, 0.712, 13.855]]}, "run_times": ["melt and quench of 2 cells with the learned potential PET-MAD, 64 runs (177 atoms): 2,208 to 4,843 s each on 4 vCPUs (AMD EPYC, Intel Xeon).", "r²SCAN relaxation, 127 runs (177 atoms): 506 to 12,526 s each on 16 vCPUs (AMD EPYC, Intel Xeon).", "HSE06 single point, 4 runs (177 atoms): 598 to 713 s each on 16 vCPUs (AMD EPYC).", "r²SCAN relaxation, with no result as it passed its time limit: 21,604 s on 16 vCPUs (AMD EPYC)."]}